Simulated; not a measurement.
{"formula": "MgMn3Ru3As4", "space_group": "P-6m2", "property": "surface energy and work function", "of": {"face": "(1 0 -1 0)", "terminations": ["Mg, with 2 Ru at 1.29 Å beneath it as cut", "Mn, with 2 As at 0.60 Å beneath it as cut"]}, "method": {"name": "r²SCAN on a slab", "program": "dft", "known_error": "In our r²SCAN tests on four faces of Fe and Ni, work functions were 0.25 to 1.0 eV too low, and Fe's mean surface energy matched measurement; other magnets' are untested."}, "notes": ["The slab was started in the crystal's magnetic order, and no other was tried at the face.", "The surface stress is rough: in our test on one face of a metal, it went from 0.8 to 1.9 N/m with the mesh and the thickness.", "The moments are sizes, for each element's outermost atoms, however deep those lie. Each is within a sphere whose radius is about 0.4 of its atom's shortest bond, so a change in that bond at the face changes the value by that alone.", "The slab's two sides differ, so its energy and stress are their means, and any pair of numbers is in the order of the terminations.", "The slab is bare and stoichiometric. A learned potential (PET-OMat) chose its cut and starting positions, from which r²SCAN relaxed it, with its middle held. A reconstruction may have been missed, and no other thickness was tried.", "The remaining notes are on the crystal's structure and ground state.", "r²SCAN can give a metal moments that are too large, or that the real one lacks, and can choose the wrong order."], "structure": {"cell": {"a": 7.388, "c": 3.571}, "sites": [["Mg", "1a", 0, 0, 0], ["Mn", "3j", 0.5408, 0.4592, 0], ["Ru", "3k", 0.2012, 0.7988, 0.5], ["As", "1c", "1/3", "2/3", 0], ["As", "3k", 0.8245, 0.1755, 0.5]], "relaxed_in": "r²SCAN", "starting_structure": "a calculated one from the Open Quantum Materials Database", "slab": {"atoms": 22, "thickness_A": 12.8, "surface_cell": {"a": 3.57, "b": 7.39, "gamma": 90.0}}}, "values": {"mean_surface_energy_J_per_m2": 1.46, "work_function_eV": [4.0, 4.26], "mean_tensile_surface_stress_averaged_over_directions_N_per_m": 1.2, "outer_atoms_move_out_from_slab_middle_A": [{"Mg": -0.33}, {"Mn": -0.19}], "moment_within_spheres_of_topmost_atoms_μB": [{"Mn": 3.61}, {"Mn": 3.67}], "their_moment_within_spheres_in_the_crystal_μB": [{"Mn": 3.52}, {"Mn": 3.52}]}, "ground_state": {"method": "r²SCAN", "program": "dft", "energy_above_hull_meV_per_atom": 59, "magnetic_order": "ferromagnetic"}, "notes_on_the_results": {"notes": ["The cut breaks 15.2 Mg–As (2.87 Å), 15.2 Mn–Ru (2.93 Å), 7.6 Mg–Ru (3.13 Å), 7.6 Ru–As (2.43 Å) and 3.8 Mn–As (2.65 Å) bonds per nm², for the two new faces together."]}, "run_times": {"this_property": ["The learned potential PET-OMat, first guess at the structure, which DFT may not use (11 atoms): 11 s on 4 vCPUs (AMD EPYC).", "The learned potential PET-OMat, screening and relaxations of candidate slabs, 4 runs (at most 96 atoms): from 95 s (1 face) to 6.0 min (9 faces) on 16 vCPUs (AMD EPYC), summing to 12 min.", "r²SCAN relaxation in a fixed cell, 4 runs (spin-polarised, cell with vacuum): from 1.8 min (22 atoms, 55 k-points, 7 steps) to 20 min (44 atoms, 25 k-points, 10 steps) on 16 vCPUs (Intel Xeon), summing to 38 min.", "r²SCAN single point, 7 runs (spin-polarised): from 56 s (11 atoms, 1,344 k-points) to 8.4 min (44 atoms, 64 k-points, cell with vacuum) on 16 vCPUs, summing to 18 min.", "Together these used 18 vCPU-hours.", "These runs were for 4 cuts of its faces together."]}}